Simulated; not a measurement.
{"formula": "Ca2VO3", "space_group": "Immm", "property": "relaxed structure and formation energy", "method": {"name": "r²SCAN+U (U = 1 eV on V)", "program": "dft", "known_error": "On oxides and halides with a U in our tests, it missed measured formation enthalpies by 0.03 eV per atom and volumes by 1% on average. Its competing phases and elements may have used one too. Put on one zero, their energies agreed within 0.13 meV per atom in nine of ten, but about one magnetic run in fifty ended in another state."}, "notes": ["A learned potential took the relaxation's first steps, and DFT finished it. No distortion of lower symmetry was looked for, except any that an order of spins or orbitals brings, so the crystal may be unstable against one.", "The hull is built from a list of measured and predicted phases of these elements, in the same method. Most of those were relaxed by a learned potential and then loosely by DFT, which in a few left the potential's cell as it was.", "The energies of the metals with a U, and of O₂, F₂ and Cl₂, each have a shift that is fitted to measured formation enthalpies.", "A label such as O1 counts that element's sites, in the structure's order.", "The formation energy is relative to fcc Ca, V's fitted energy and O₂'s fitted energy.", "Our list of phases has no other structure of this formula, so none was compared.", "Its gap is called direct or indirect in the zone of the magnetic cell, which is twice as large as the crystal's primitive cell and folds its bands.", "In our tests on oxides, the gap in r²SCAN with a U missed measured ones by 0.5 eV on average, and was about as often too wide as too narrow.", "r²SCAN+U can choose the wrong magnetic order, or give one to a crystal that really has none."], "caution": "Some of these results are doubtful; see the notes after them.", "structure": {"cell": {"a": 3.27, "b": 4.639, "c": 9.769}, "sites": [["Ca", "4i", 0, 0, 0.3341], ["V", "2a", 0, 0, 0], ["O", "2d", 0.5, 0, 0.5], ["O", "4j", 0.5, 0, 0.1542]], "relaxed_in": "r²SCAN+U (U = 1 eV on V)", "before_relaxation": {"source": "a calculated one from the Alexandria database", "space_group": "Immm", "cell": {"a": 3.33, "b": 4.704, "c": 9.867}, "sites": [["Ca", "4i", 0, 0, 0.3346], ["V", "2a", 0, 0, 0], ["O", "2d", 0.5, 0, 0.5], ["O", "4j", 0.5, 0, 0.1552]]}}, "values": {"formation_energy_eV_per_atom": -2.88, "energy_above_hull_meV_per_atom": 42, "band_gap_eV": 2.75, "gap_is_direct": false, "least_direct_gap_eV": 2.88, "density_g_per_cm3": 4.01, "volume_Å3_per_atom": 12.35, "magnetic_order": "antiferromagnetic", "kind_of_order_is_decided_in_this_method": true, "net_moment_μB_per_formula_unit": 0.0, "dimensions_of_bonding": 3, "is_polar": false, "nearest_neighbours_Å": {"V–O": 2.22, "Ca–O": 2.3}, "neighbours": {"Ca": "6 O (2 at 2.30, 2 at 2.32 and 2 at 2.40 Å) [CaO₆ octahedron, angles 86 to 92°]", "V": "6 O (4 at 2.22 and 2 at 2.32 Å) [VO₆ octahedron, angles 85 to 95°]", "O1": "4 Ca at 2.30 Å and 2 V at 2.32 Å", "O2": "2 V at 2.22 Å and 4 Ca (2 at 2.32 and 2 at 2.40 Å)"}, "shortest_distances_of_other_pairs_Å": {"Ca–Ca": 3.24, "Ca–V": 3.26, "V–V": 3.27}, "lowest_mixture_of_other_formulas": [{"formula": "CaO", "space_group": "Fm-3m", "share_of_atoms": 0.556, "formation_energy_eV_per_atom": -3.293, "structure_is_from": "the Materials Project"}, {"formula": "CaV2O4", "space_group": "P2_1/c", "share_of_atoms": 0.389, "formation_energy_eV_per_atom": -2.81, "structure_is_from": "the Materials Project"}, {"formula": "V", "share_of_atoms": 0.056}], "energy_above_that_mixture_meV_per_atom": 42}, "notes_on_the_results": {"notes": ["Through its 6 O, Ca shares edges with 7 Ca and 5 V, and corners with 4 Ca (Ca–O–Ca 174 to 180°) and 2 V. Through its 6 O, V shares edges with 10 Ca and 2 V, and corners with 4 Ca and 2 V (V–O–V 180°).", "The lowest calculated mixture of competing phases rests on the fitted energy of V, with which that metal's compounds are usually off by 0.1 eV for each of its atoms, and seldom by over 0.3. Alloys and other metal-rich compounds of V are left out in r²SCAN+U, and one of them might lower the mixture.", "Occupations of the d shells' natural orbitals, out of 1 for each spin, with U = 1 eV on V: V, majority 0.98, 0.97 × 2, 0.16, 0.14 and minority 0.13, 0.11, 0.05 × 2, 0.04."]}, "run_times": {"relaxation_and_ground_state": ["The learned potential PET-OMat, first guess at the structure, which DFT may not use (6 atoms): 10 s on 4 vCPUs (AMD EPYC).", "r²SCAN+U single point, 9 runs (spin-polarised): from 6 s (6 atoms, 128 k-points, light settings) to 11 s (6 atoms, 480 k-points) on 4 vCPUs (AMD EPYC), summing to 69 s.", "r²SCAN+U single point, 3 runs (spin-polarised): from 10 s (24 atoms, 36 k-points, light settings) to 12 s (24 atoms, 64 k-points, light settings) on 16 vCPUs (AMD EPYC), summing to 33 s.", "r²SCAN+U relaxation (6 atoms, 128 k-points, spin-polarised, 5 steps): 10 s on 4 vCPUs (AMD EPYC).", "r²SCAN+U relaxation (12 atoms, 4×4×4 k-mesh, spin-polarised, 5 steps): 8 s on 16 vCPUs (AMD EPYC).", "r²SCAN+U single point (6 atoms, 128 k-points, light settings): 4 s on 4 vCPUs (AMD EPYC).", "r²SCAN+U single point with band energies, 2 runs (12 atoms, 256 k-points, spin-polarised): 11 s (bands at 27 k-points) and 19 s (bands at 129 k-points) on 16 vCPUs (AMD EPYC).", "Together these used 25 vCPU-minutes."]}}